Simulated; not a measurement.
{"formula": "SrIn2O4", "space_group": "Pnma", "property": "band gap", "method": {"name": "HSE06, without phonons or spin–orbit coupling, but for the values that name the coupling", "program": "dft", "known_error": "In our tests on 31 oxides and halides of Zn, Cd, Ga, In, Ge, Sn or Sb, HSE06's gap was nearly always narrower than the measured one, by 0.55 eV on average."}, "notes": ["HSE06's band edges were sought on its k-mesh, at points where the ground state's bands lie at or near their edges, and where its own levels pointed to a narrower gap. So a place that symmetry doesn't fix is usually taken from those bands, and is only rough.", "Coordinates of k are in the reciprocal axes of the conventional cell."], "structure": {"cell": {"a": 9.85, "b": 3.276, "c": 11.531}, "sites": [["Sr", "4c", 0.2442, 0.25, 0.1526], ["In", "4c", 0.0695, 0.25, 0.3887], ["In", "4c", 0.0812, 0.25, 0.8939], ["O", "4c", 0.0805, 0.25, 0.5745], ["O", "4c", 0.2933, 0.25, 0.8334], ["O", "4c", 0.3792, 0.25, 0.5211], ["O", "4c", 0.4774, 0.25, 0.2828]], "relaxed_in": "r²SCAN", "starting_structure": "a measured one from the Crystallography Open Database"}, "values": {"band_gap_eV": 3.46, "gap_type": "indirect", "valence_top_at": "near k = (0, 0.19, 0.41)", "conduction_bottom_at": "Γ", "least_direct_gap_eV": 3.52, "least_direct_gap_at": "Γ", "band_gap_with_spin_orbit_eV": 3.46}, "measured": ["The measured optical gap is 3.8 eV, from a Tauc plot, at an unstated temperature, by diffuse reflectance, on a powder, taken here to be of the form with space group Pnma (Gelin et al., arXiv:2303.03332, 2023).", "A measured optical gap includes the effect of vibrations, which usually narrow it, by as much as 1 eV in the widest gaps. The exciton's binding lowers it too, and only some calculations include that. It can lie above a calculated one where the gap is indirect or forbidden, or where it is read from a Tauc plot, which depends on the kind of transition that is assumed.", "Measured: band gap 3.6 eV (tunnel structure).", "Measured: band gap 3.67 eV (orthorhombic, powder, diffuse reflectance).", "Measured: band gap 3.8 eV (orthorhombic, powder, UV-vis diffuse reflectance)."], "ground_state": {"method": "r²SCAN", "program": "dft", "energy_above_hull_meV_per_atom": 0, "band_gap_eV": 2.59, "magnetic_order": "none"}, "notes_on_the_results": {"notes": ["Spin–orbit coupling doesn't change the gap in r²SCAN on this structure, and so is taken not to change HSE06's."]}, "run_times": {"this_property": ["HSE06 single point with band energies (28 atoms, 24 k-points, bands at 3 k-points): 2.7 min on 16 vCPUs (Intel Xeon).", "r²SCAN+SOC single point with band energies (28 atoms, 24 k-points, with a search for the band edges): 15 min on 16 vCPUs (AMD EPYC).", "Together these used 4.8 vCPU-hours.", "Of these, the runs added for a study of the band edges with spin–orbit coupling used 4.1 vCPU-hours."]}}